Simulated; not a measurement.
{"formula": "BiSnSbO6", "space_group": "P-31c", "property": "Mössbauer parameters", "of": {"nucleus": "119Sn"}, "method": {"name": "r²SCAN", "program": "dft", "known_error": "In our tests its isomer shifts missed 27 measured ones by 0.12 mm/s on average, and its splittings were typically a quarter off, and too large for tin(II)."}, "notes": ["The parameters are for atoms at rest. Velocities are for the γ ray of 23.87 keV. The splitting has the sign of eQVzz, for the excited level's tabulated quadrupole moment Q of −132 mb (Stone, IAEA, INDC(NDS)-0833, 2021).", "The isomer shift is against CaSnO₃ or SnO₂, from the density at the nucleus by a straight line that is fitted to the measured shifts of 27 sites. How well it ranks similar crystals hasn't been tested.", "Spin–orbit coupling is left out, which can move the gradients at and beside Bi, Sn and Sb. In our tests it moved some heavy elements' by next to nothing, and Bi's in Bi₂Se₃ by over half.", "The remaining notes are on the crystal's structure and ground state.", "With spin–orbit coupling a gap in r²SCAN is usually too narrow, so it needn't be nearer the real one than the gap without."], "structure": {"cell": {"a": 5.359, "c": 9.925}, "sites": [["Bi", "2b", 0, 0, 0], ["Sn", "2c", "1/3", "2/3", 0.25], ["Sb", "2d", "2/3", "1/3", 0.25], ["O", "12i", 0.0104, 0.3699, 0.6395]], "relaxed_in": "r²SCAN", "starting_structure": "a calculated one from the Alexandria database"}, "values": {"sites": {"Sn": {"isomer_shift_mm_per_s": 0.16, "quadrupole_splitting_mm_per_s": -0.49, "Vzz_1e21_V_per_m2": 5.94, "asymmetry": 0, "Vzz_axis": "along c"}}}, "ground_state": {"method": "r²SCAN", "program": "dft", "energy_above_hull_meV_per_atom": 29, "magnetic_order": "none"}, "notes_on_the_results": {"notes": ["By Löwdin's projections, Sn's valence shell holds 0.84 s and 1.47 p electrons, of which the p orbital along the axis of Vzz holds 0.48 electrons, and the two across it 0.50 each on average. These counts move charge from anions to cations, so they compare only between sites with like neighbours, and to about 0.03 electron. In our tests an imbalance of under 0.2 electron followed the gradient poorly. In a few test crystals an s electron was worth about +3.6 mm/s of shift, and a p electron −0.4.", "The remaining notes are on the crystal's structure and ground state.", "Without spin–orbit coupling, a wide gap in r²SCAN of an oxide of Bi is typically within about 10% of the measured edge of absorption."]}, "run_times": {"this_property": ["r²SCAN single point with electric field gradients (18 atoms, 196 k-points): 14 s on 4 vCPUs (AMD EPYC).", "r²SCAN single point (18 atoms, 196 k-points): 13 s on 4 vCPUs (AMD EPYC).", "Together these used 1.8 vCPU-minutes."]}}